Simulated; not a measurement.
{"formula": "Sc2Pd3Au4", "space_group": "C2/m", "property": "orbital make-up of the electronic states", "method": {"name": "r²SCAN, with Löwdin's projections of the states", "program": "our DFT code", "known_error": "In our tests on 61 crystals, our DFT code and VASP agreed within 0.05 eV on a centre and 1 point on a share nine times in ten, but another choice of orbitals often changes a share by 10 to 60% of itself, and typically moves a centre by 0.1 eV, or by 0.3 for an early metal's d and 0.7 for a metal's p."}, "notes": ["Our DFT code projects the states on free atoms' orbitals, made orthogonal by Löwdin's method, and our own script averages over energy, so counts and shares are approximate.", "A shell's centre is the mean energy of the middle 80% of its filled states, over all its element's atoms, and its marks are the means around their 10% and 90% points. Its count includes its share of the bonds, so a formally empty shell has one too.", "Energies are from the Fermi level, and states are counted down to −12 eV, or −17 for Sc 3d. A shell may have gaps between its marks, so its centre is a mean and needn't be a level. Weight in a distant band can pull a mark far out, and the centre too.", "Densities of states are of both spins, and are converged to about 5%, except beside narrow peaks and in dips. Those at the Fermi level are averaged over about 0.1 eV, so beside a steep edge they take in its tail.", "The d shell of Sc is wide enough to take in part of the neighbours' states, so its weight in the filled states and at the Fermi level can be too high.", "These states are calculated without spin–orbit coupling, which would split Au 5d."], "caution": "Some of these results are doubtful; see the notes after them.", "values": {"filled_shells": {"Sc 3d": {"electrons_per_atom": 1.8, "centre_eV": -2.82, "lower_mark_eV": -5.9, "upper_mark_eV": -0.3}, "Pd 4d": {"electrons_per_atom": 9.4, "centre_eV": -2.78, "lower_mark_eV": -5.1, "upper_mark_eV": -1.4}, "Au 5d": {"electrons_per_atom": 9.7, "centre_eV": -4.78, "lower_mark_eV": -6.1, "upper_mark_eV": -2.5}}, "states_at_the_fermi_level_per_eV_per_atom": 0.47, "mean_states_per_eV_per_atom_in_ranges_from_the_fermi_level": {"−1.5 to 0 eV": 0.49, "−0.3 to 0 eV": 0.45, "0 to 0.3 eV": 0.46, "0 to 1.5 eV": 0.38}, "shares_at_the_fermi_level_percent": {"Sc 3d": 35, "Pd 4d": 14, "Au 5d": 8, "the rest": 43}, "states_at_the_fermi_level_per_eV_per_atom_of_its_element": {"Sc 3d": 0.74, "Pd 4d": 0.2, "Au 5d": 0.079}}, "structure": {"cell": {"a": 9.283, "b": 4.071, "c": 8.57, "beta": 110.35}, "sites": [["Sc", "4i", 0.3281, 0, 0.7673], ["Pd", "2a", 0, 0, 0], ["Pd", "4i", 0.3332, 0, 0.4431], ["Au", "4i", 0.0047, 0, 0.3344], ["Au", "4i", 0.3349, 0, 0.1098]], "relaxed_in": "r²SCAN", "starting_structure": "a calculated one from the Alexandria database"}, "ground_state": {"method": "r²SCAN", "program": "our DFT code", "energy_above_hull_meV_per_atom": 38, "magnetic_order": "none"}, "notes_on_the_results": {"notes": ["Within 1.5 eV of the Fermi level the density of states, per eV and atom and averaged over about 0.1 eV, is highest (0.81) at the lower end of that range. Within 1.5 eV of the Fermi level it is lowest (0.29) at +0.65 eV.", "The rest of the states lies in shells that aren't named, such as most elements' outer s, or in no orbital, as between the atoms. At the Fermi level it is so large that the named shells are a poor description. Most metals' empty p shells aren't projected on, so their neighbours' counts and shares take in part of that weight."]}, "run_times": {"this_property": ["Our DFT code, r²SCAN single point with density of states (9 atoms, 10×10×10 k-mesh, 18×18×18 k-mesh for the density of states): 84 s on 16 vCPUs (AMD EPYC)."]}}